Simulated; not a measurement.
{"material": "I4/mmm In(001) on Pa-3 PdSb₂(100)", "family": "joints between two conductors", "design": {"substrate": "PdSb2", "film": "In", "fit": 1}, "method": "One abrupt interface between two stoichiometric slabs in vacuum, at 0 K, with the film strained to the substrate. Indices are on the axes of each space group's standard setting. Each crystal was relaxed beforehand in r²SCAN+rVV10 in VASP. The learned potential PET-MAD ranked its faces and endings, and with D3 chose the arrangement, and but for magnetic metals and some other magnets set the film's thinning and inner displacements and each slab's far face, which DFT holds as they are. r²SCAN+rVV10 in our DFT code (PAW, 480 eV, dipole correction) relaxed up to 6 Å on each side of the interface, and the same atoms of each slab alone, for up to three pairs of endings. The values are those of the pair with the highest work of separation less the cost of its two cuts, which is the potential's less what the bare slabs gain in DFT.", "check_against_measurements": {"summary": "The works were compared with published values for 30 pairs. The 6 pairs of solid elements, whose values rest on estimated surface energies, were 0.27 J/m² off (root mean square), but the 24 of a metal on a carbide, nitride or boride, mostly measured as liquid drops and then raised by 28% (the median by which the solid metals' calculated surface energies exceed their liquids' measured surface tensions), were 1.3 J/m² too high on average, and their differences hardly beat predicting none (1.15 against 1.26 J/m²). The work functions of 41 faces, nearly all of elements, were 0.31 eV off, and 0.11 eV too low on average. Works between other compounds, and the distance, are unchecked. About a fifth of the library was added after this comparison: most of its magnets, ordered alloys and semimetals, every crystal of over 24 atoms, and those with Pr, Nd or a noble gas.", "properties": {"work of separation": {"bar": "missed, with an error in a change of 1.18 J/m², against a bar of 0.45 and 1.44 for predicting no change", "least_change_taken_as_resolved": "1.45 J/m²"}, "contact potential": {"bar": "missed, with an error in a change of 0.41 eV, against a bar of 0.30 and 0.82 for predicting no change", "least_change_taken_as_resolved": "0.45 eV"}}}, "warnings": ["Nothing tests how far the two crystals would react in time, or whether this interface could be grown. Other faces, endings or oxygen contents can give very different values."], "caution": "Some of these results are doubtful; see the notes after them.", "substrate": {"formula": "PdSb2", "space_group": "Pa-3", "face": "(100)", "cells_in_the_ending": 1, "outer_planes_before_relaxing": "Sb₂, Pd₂ at 0.8 Å, Sb₂ at 1.6 Å", "on_the_relaxed_bare_face": "each element's outermost atom lies at a depth of 0.0 Å for Sb and 0.9 Å for Pd", "bare_work_function_eV": 4.64}, "film": {"formula": "In", "space_group": "I4/mmm", "face": "(001)", "cells_in_the_ending": 1, "outer_planes_before_relaxing": "In, In at 2.4 Å", "note": "The lattice lengths are the unstrained crystal's, and the bare levels the strained film's.", "bare_work_function_eV": 4.01}, "fit": "4 cells of In(001) on 1 of PdSb₂(100), with [010] along [010], in 42.2 Å² and 44 atoms; the film is strained by −1.8% and −1.8% in the plane and +4.1% along its normal", "values": {"work_of_separation_J_per_m2": 1.15, "shortest_distance_across_A": 2.7, "contact_potential_eV": -0.63}, "standard_errors": {}, "definitions": {"work_of_separation_J_per_m2": "The energy to part the interface into two relaxed slabs, with the film still strained.", "shortest_distance_across_A": "The shortest distance between an atom of the substrate and one of the film.", "contact_potential_eV": "The film's work function less the substrate's, on the bare faces that join."}, "search": ["the learned potential PET-MAD, with D3's dispersion, relaxed 32 placings, and has a work of separation of 1.24 J/m² for this one", "PdSb₂ ends, before relaxing and in one cell of its face, in Sb₂, Pd₂ at 0.8 Å, Sb₂ at 1.6 Å"], "other_endings": [], "bonding": "shortest distance across 2.70 Å (In–Pd, the film's atom first); contacts within 1.17 times their covalent radii and 0.7 Å of both atoms' shortest: In–Pd 4.7 per nm² at 2.70 Å, In–Sb 4.7 per nm² at 2.92 Å", "structure": {"cell_A": [[6.495, 0.0, 0.0], [0.0, 6.495, 0.0], [0.0, 0.0, 38.4]], "symbols": "Sb Sb Pd Pd Sb Sb Sb Sb Pd Pd Sb Sb Sb Sb Pd Pd Sb Sb Sb Sb Pd Pd Sb Sb In In In In In In In In In In In In In In In In In In In In", "substrate_atoms": 24, "positions_from_the_learned_potential_A": [[4.18, 4.78, 7.62], [5.55, 1.54, 7.62], [6.45, 3.81, 8.59], [3.29, 0.56, 8.58], [2.4, 2.99, 8.99], [0.84, 6.24, 8.99], [4.14, 5.63, 10.69], [5.6, 2.38, 10.7], [0.02, 0.02, 11.54], [3.22, 3.26, 11.53], [2.43, 0.82, 12.33], [0.82, 4.07, 12.33], [4.07, 4.08, 13.95], [5.66, 0.84, 13.95], [6.49, 3.25, 14.77], [3.25, 0.0, 14.77], [2.42, 2.43, 15.54], [0.82, 5.68, 15.54], [4.07, 5.71, 17.25], [5.67, 2.46, 17.25], [6.49, 0.04, 17.97], [3.26, 3.28, 17.97], [2.38, 0.91, 18.76], [0.87, 4.16, 18.76], [3.28, 2.65, 30.78], [4.9, 1.03, 28.36], [3.28, 2.66, 25.95], [4.46, 1.76, 23.29], [3.83, 3.44, 20.61], [0.03, 2.65, 30.78], [1.66, 1.03, 28.36], [0.03, 2.66, 25.95], [1.18, 1.03, 23.51], [0.32, 3.09, 21.4], [3.28, 5.9, 30.78], [4.9, 4.27, 28.36], [3.28, 5.91, 25.95], [5.28, 5.02, 23.31], [2.95, 6.33, 21.39], [0.03, 5.9, 30.78], [1.66, 4.27, 28.36], [0.03, 5.91, 25.95], [2.08, 4.27, 23.53], [5.95, 0.19, 20.62]], "relaxed_positions_A": [[4.18, 4.78, 7.62], [5.55, 1.54, 7.62], [6.45, 3.81, 8.59], [3.29, 0.56, 8.58], [2.4, 2.99, 8.99], [0.84, 6.24, 8.99], [4.14, 5.63, 10.69], [5.6, 2.38, 10.7], [0.02, 0.02, 11.54], [3.22, 3.26, 11.53], [2.43, 0.82, 12.33], [0.82, 4.07, 12.33], [4.07, 4.02, 13.96], [5.68, 0.78, 13.96], [6.48, 3.2, 14.75], [3.26, -0.05, 14.75], [2.41, 2.35, 15.52], [0.84, 5.6, 15.52], [4.06, 5.67, 17.23], [5.68, 2.43, 17.23], [6.49, -0.0, 17.93], [3.25, 3.24, 17.93], [2.37, 0.89, 18.75], [0.88, 4.14, 18.74], [3.3, 2.61, 30.81], [4.93, 0.99, 28.39], [3.3, 2.62, 25.98], [4.5, 1.85, 23.29], [3.8, 3.48, 20.57], [0.06, 2.61, 30.81], [1.68, 0.99, 28.39], [0.06, 2.62, 25.98], [1.2, 1.06, 23.52], [0.26, 3.14, 21.41], [3.3, 5.86, 30.81], [4.93, 4.23, 28.39], [3.3, 5.87, 25.98], [5.25, 5.11, 23.31], [3.0, 6.36, 21.41], [0.06, 5.86, 30.81], [1.68, 4.23, 28.39], [0.06, 5.87, 25.98], [2.06, 4.31, 23.56], [5.95, 0.24, 20.57]], "largest_force_eV_per_A": 0.016}, "notes_on_the_results": {"warnings": ["The calculated cell of In differs in shape from its measured one by over 5%, so the fit and the strains may not be the real crystal's.", "In the joined cell, through much of the slab of In, some distances between neighbours have changed by about 0.5 Å beyond any strain, so it may no longer have the structure that is named."]}, "run_times": ["structure search with the learned potential PET-MAD and D3 (44 atoms): 140 s on 16 vCPUs (AMD EPYC).", "r²SCAN+rVV10 relaxation of a slab in our DFT code, 3 runs (20 to 44 atoms): 18 to 122 s each on 16 vCPUs (AMD EPYC, Intel Xeon).", "r²SCAN+rVV10 single point of a slab in our DFT code, 3 runs (20 to 44 atoms): 27 to 74 s each on 16 vCPUs (AMD EPYC)."]}